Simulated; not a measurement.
{"title": "A matched pair for the selective deposition of Si₃N₄: Si₂Cl₆, with BuSH as the inhibitor, on TiN(100) and on Si₃N₄", "precursor": "Si₂Cl₆ [hexachlorodisilane]", "inhibitor": "BuSH [butanethiol]", "series": ["Selective deposition: each precursor, after BuSH [butanethiol], on two surfaces. The first is bare TiN(100), and the second is amorphous Si₃N₄ with 4.3 NH₂ and 4.3 NH per nm²"], "method": "Plane-wave PAW DFT, on periodic slabs. Learned potentials quenched any glass and proposed the poses and paths, and r²SCAN+rVV10 refined the lowest, so it gives the structures, bond lengths and charges. The other functionals' energies are single points on those structures, with hybrids only where the slab has a gap. A lower pose or path may exist, and only a few sorts of first reaction were searched. On a layer those were up to three sorts at what is left of the surface, and one attack on the inhibitor.", "known_errors": "Such calculations failed our test of whether they predict a measured selectivity. A kinetic rule, which we fixed beforehand, turned their energies into a call of growth on one surface, on the other, or with no selectivity. It was right for 22 of 50 published cases (44%), where always saying “no selectivity” is right for 25. Of the 25 selective cases it got 6 and had 3 backwards, and it called 9 of the other 25 selective. Where all the functionals agreed it was right for 19 of 38. On 24 further cases it got 11, as does that same guess. This tests the slabs, the energies and that rule together, and says nothing of any one energy's accuracy. The simpler comparisons of rates that are given here weren't tested themselves, and neither they nor the methods' agreement should be read as a forecast of whether or where a film grows. Each surface is one small, ideal patch, which is taken to stay as it is. A rate is that of the most reactive site that was found, however scarce, so a face with few such sites can seem as reactive as one with many. Steps, grain boundaries, dirt, later reactions, the precursor's decomposition in the gas and the growth of nuclei are left out, so a ratio of first steps' rates isn't a film's selectivity. This method's transition states missed our check against measurements: r²SCAN+rVV10 put 18 of 19, mostly of small molecules on silicon and metals, lower against the gas than experiments do, and was off by 0.38 eV on average (76% of their mean size, or 3.7 decades in a rate at 250 °C), and rev-vdW-DF2 by 0.30 eV (59%). A second check judged r²SCAN+rVV10's mean errors by pass marks that we fixed beforehand. Its measurements are mostly of small molecules, and its desorptions mostly of weakly bound ones, near 200 K. The 55 free-energy barriers to desorption from metals were 22% off, mostly too high, which passes, but is no better than guessing one value for all (rev-vdW-DF2 was 30% off, mostly too low, and misses). Without Au and Ag r²SCAN+rVV10's error is 32%, which would miss. The 31 on bare oxides and graphite were 18% off, which passes (rev-vdW-DF2 was 29% off, and misses). The 20 prefactors of desorption were 1.5 decades off, mostly too high, which only just passes, but is no better than guessing one value for all. The 16 free-energy barriers to a first reaction on metals were 26% off, mostly too low, which misses (rev-vdW-DF2 was 26% off, mostly too low, and misses). The 14 free-energy barriers to a layer's decomposition on metals were 51% off, mostly too high, which misses, and is no better than guessing one value for all (rev-vdW-DF2 was 50% off, and misses). The worst was four times too high, in a perfect layer that left its fragments no free site, and 3 more layers gave no value. The 10 chances that a precursor reacts at a collision were 4.2 decades off, too high in 8, which misses, and is no better than guessing one value for all (rev-vdW-DF2 was 4.0 decades off, too high in 8, and misses). About half of those references are our estimates from the dose that saturates a face, whereas the calculation is for its best site. The 12 chances that H₂ or CH₄ reacts at a collision with a metal were 1.6 decades off, too high in 12, which passes (rev-vdW-DF2 was 1.0 decades off, too high in 10, and passes). The 43 full layers' densities were 27% off, which misses. On metals the outcome was right for 42 of 43 molecules that react on heating, and 18 of 27 that leave whole, which misses. Another 5 of its slowest cases hadn't ended. No rate was checked for a precursor of Mo, Ru or Hf, on a native oxide, or for any precursor on a layer. The Si₃N₄ slab isn't in its lowest form. The values here count from the slab as it was prepared, unless they say otherwise.", "definitions": "Energies are electronic ones, in eV, with no zero-point term. A binding energy, a top and a reaction energy count from the surface and the molecule apart, and are negative where they lie lower. A reaction's top is its highest saddle, or what stands in for one, and its products may lie higher still. Its barrier is that top above the whole molecule's bound state, as it's given. No barrier was searched between that state and the gas or a path's start, so the desorption barrier is taken as the binding's size. A reaction's values are those of the site where its path was followed, and its product may lie lower at another. A table of the fastest reaction's rates takes each method's own fastest at each temperature. But on a layer each reaction's way in from the gas was followed too, and gives the top where it's the harder step. A layer's loss counts from the intact layer, with any co-reactant apart. It's that of one of the better-held molecules, so a weaker one may go sooner, and the last ones later. A method that has no value for it is given r²SCAN+rVV10's in the fates. Those and the uptakes are a freshly dosed layer's, before any co-reactant. A star marks what is bound to the surface, and ·H a molecule or ligand that has taken up a hydrogen.", "rates": {"about": "Rates are by transition-state theory, from each named method's energies on r²SCAN+rVV10's structures, with a value for each temperature. The spread is the range of the methods' logarithms. rev-vdW-DF2 and optB88-vdW are close kin, so their agreement shows little. Gases are ideal, with their translation, rigid rotation, symmetry number and spin. Calculated vibrations are r²SCAN+rVV10's harmonic ones, of the whole molecule and of the surface's light atoms that it engages. A small imaginary one counts as real, and any under 50 cm⁻¹ is raised to that. Vibrations from the clean face are r²SCAN+rVV10's harmonic ones for the same sort of state without the inhibitor, so they leave out any entropy that crowding takes. Estimated vibrations come from a rule of ours, which turns a gas's rigid motions into soft vibrations and is fitted to calculated ones, so their prefactors are only typical ones. On 919 calculated states, most of them outside that fit, it misses the free energy's thermal part by 12% on average (about 13-fold in a rate at 280 °C), and by far more with bulky ligands, so it's shifted to match a like calculated state where there is one. Every site is taken to cover 0.2 nm², to match the calculated one, to ignore its neighbours and to trap each molecule that strikes it while it's empty. Desorption follows from that by detailed balance. “At once” marks a constant over kT/h, about 10¹³ s⁻¹, where this theory fails and no spread is given. A reaction's rate is how fast an unreacted site is converted for good, if that were its only reaction. A product can fall back until its by-product leaves, or until a further step uses it up, which is assumed to take a second. Only the time that a site spends unreacted is counted, so a rate can exceed that step's. A layer's group that leaves as a molecule counts as lost only once it's in the gas. An H atom that splits off an arriving molecule on a metal is assumed not to return. The rate includes the wait for a molecule, so it can't exceed the collisions, and methods that all reach that limit may still differ on the barrier. Tunnelling, other conformers and a weakly bound molecule's free gliding are left out, so the spread isn't the whole error. These are single steps on an ideal face, and not rates of growth.", "celsius": [250, 400, 550], "pressures_Pa": {"precursor": 10, "inhibitor": 100}}, "surfaces": {"TiN(100)": {"is": "bare TiN(100)", "work_function_eV": {"r²SCAN+rVV10": 2.79}}, "Si₃N₄": {"is": "amorphous Si₃N₄ with 4.3 NH₂ and 4.3 NH per nm²", "note": "This is one patch of 1.2 nm² of one glass, whose sites differ from each other and from other patches'. Its top has tetrahedra that share an edge, which may be unusually reactive.", "slab's_band_edges_from_the_vacuum_eV": {"r²SCAN+rVV10": {"highest_filled": -4.53, "lowest_empty": -0.76}, "HSE06-D3(BJ)": {"highest_filled": -5.15, "lowest_empty": -0.75}}}}, "precursor_on_the_clean_surfaces": {"TiN(100)": {"cell": "1.16 nm², 104 atoms before the gas, 3×3 k-points and 510 eV", "doubts": ["Some of these results are doubtful; see the notes after them."], "whole_molecule": {"held_by": "1 bond between its Si and the face's N, 5 bonds between its Cl and the face's Ti and 1 bond between its Si and the face's Ti", "shortest_distances_Å": {"its Si to the face's N": 1.84, "its Cl to the face's Ti": 2.43, "its Si to the face's Ti": 2.7}, "its_most_stretched_bond": "Cl–Si, by 22%", "bader_charge_of_the_bound_molecule_e": -1.15, "binding_energy_eV": {"r²SCAN+rVV10": -3.07, "rev-vdW-DF2": -2.83, "optB88-vdW": -3.08, "spread": "0.25 eV (8%)"}, "vibrations": "calculated", "desorption": {"log10_prefactor_per_second_at_400_C": 17.4, "log10_rate_constant_per_second": {"r²SCAN+rVV10": [-11.0, -4.6, -0.6], "rev-vdW-DF2": [-8.8, -2.9, 0.8], "optB88-vdW": [-11.2, -0.8]}}}, "fastest_reaction_by_r²SCAN+rVV10_at_400_C": {"equation": "Si₂Cl₆ → SiCl₃* + SiCl₃*", "doubts": ["Some of these results are doubtful; see the notes after them."], "sort": "scission of its Si–SiCl₃ bond", "lengths_at_its_top_Å": {"Si–Si, parting": 3.73}, "bader_charge_of_the_gas's_atoms_at_its_end_e": -1.17, "reaction_energy_eV": {"r²SCAN+rVV10": -3.18, "rev-vdW-DF2": -2.89, "optB88-vdW": -3.15, "spread": "0.29 eV (9%)"}, "vibrations": "calculated", "log10_prefactor_per_second_at_400_C": 12.3, "notes_on_the_results": {"doubts": ["By r²SCAN+rVV10 at 400 °C its product mostly falls back, so its rate rests on the assumed further step, and would be higher if that is quicker.", "Its reaction energy is that of a lower form of the product, to which no way was calculated."]}}, "other_reactions": [{"equation": "Si₂Cl₆ → Si(SiCl₃)Cl₂* + Cl*", "doubts": ["Some of these results are doubtful; see the notes after them."], "r²SCAN+rVV10": {"reaction_energy_eV": -2.94}, "notes_on_the_results": {"doubts": ["At 400 °C its product mostly falls back.", "Another proposed path, which might be lower, came to nothing in DFT.", "Its product is only a shoulder just past the saddle, and no settled form of it was found.", "Its top has no imaginary vibration among the atoms that were moved, so it's very flat, or needs more of the face to move."]}}], "notes_on_the_results": {"doubts": ["The bound molecule has a bond far longer than in the gas (Cl–Si, by 22%), so it's only loosely called whole."]}}, "Si₃N₄": {"cell": "1.16 nm², 105 atoms before the gas, 1×1 k-points and 510 eV", "doubts": ["Some of these results are doubtful; see the notes after them."], "whole_molecule": {"held_by": "1 bond between its Si and the face's N and 4 hydrogen bonds between its Cl and the face's H", "shortest_distances_Å": {"its Si to the face's N": 1.72, "its Cl to the face's H": 2.25}, "its_most_stretched_bond": "Si–Cl, by 13%", "bader_charge_of_the_bound_molecule_e": -0.1, "binding_energy_eV": {"r²SCAN+rVV10": -1.27, "rev-vdW-DF2": -1.15, "optB88-vdW": -1.36, "HSE06-D3(BJ)": -1.56, "ωB97M-V": -1.38, "spread": "0.41 eV (32%)"}, "vibrations": "calculated", "desorption": {"log10_prefactor_per_second_at_400_C": 19.0, "log10_rate_constant_per_second": {"r²SCAN+rVV10": [8.1, 10.6, 12.1], "rev-vdW-DF2": [9.2, 11.4, 12.8], "optB88-vdW": [7.2, 9.8, 11.5], "HSE06-D3(BJ)": [8.4, 10.3], "ωB97M-V": [7.0, 9.7, 11.4]}}}, "fastest_reaction_by_r²SCAN+rVV10_at_400_C": {"equation": "N–H* + Si₂Cl₆ → N–Si(SiCl₃)Cl₂* + HCl", "sort": "exchange of its Cl with the face's N–H", "lengths_at_its_top_Å": {"N–H, parting": 1.28, "Si–Cl, parting": 2.27, "Si–N, forming": 1.82}, "desorption_barrier_of_the_by_product_eV": {"r²SCAN+rVV10": 0.9, "rev-vdW-DF2": 0.81, "optB88-vdW": 0.85, "HSE06-D3(BJ)": 0.93, "ωB97M-V": 0.88, "spread": "0.12 eV (13%)"}, "vibrations": "calculated", "log10_prefactor_per_second_at_400_C": 12.6, "notes_on_the_results": {"doubts": ["At its path's end the HCl has given its proton to another atom, so its desorption energy includes its forming again."]}}, "other_reactions": [{"equation": "N–H* + Si₂Cl₆ → N–SiCl₃* + SiHCl₃"}], "notes_on_the_results": {"doubts": ["One of the face's protons moved to, or well towards, another atom under the bound molecule. The binding includes that, and no barrier to it was searched for."]}}}, "inhibitor_on_the_clean_surfaces": {"TiN(100)": {"cell": "1.16 nm², 104 atoms before the gas, 3×3 k-points and 510 eV", "whole_molecule": {"held_by": "1 bond between its S and the face's Ti", "shortest_distances_Å": {"its S to the face's Ti": 2.68}, "bader_charge_of_the_bound_molecule_e": -0.04, "binding_energy_eV": {"r²SCAN+rVV10": -1.06, "rev-vdW-DF2": -0.93, "optB88-vdW": -1.07, "spread": "0.14 eV (13%)"}, "vibrations": "calculated", "desorption": {"log10_prefactor_per_second_at_400_C": 17.3, "log10_rate_constant_per_second": {"r²SCAN+rVV10": [8.3, 10.3, 11.6], "rev-vdW-DF2": [9.6, 11.3, 12.4], "optB88-vdW": [8.2, 10.3, 11.5], "spread": [1.4, 1.0, 0.9]}}}, "fastest_reaction_by_r²SCAN+rVV10_at_400_C": {"equation": "BuSH → SBu* + H*, by S–H scission, with the H going to the face's N", "doubts": ["Some of these results are doubtful; see the notes after them."], "sort": "scission of its S–H bond at the face's N", "lengths_at_its_top_Å": {"S–H, parting": 1.55, "H–N, forming": 1.45}, "bader_charge_of_the_gas's_atoms_at_its_end_e": -0.27, "vibrations": "calculated and estimated", "log10_prefactor_per_second_at_400_C": 13.5, "notes_on_the_results": {"doubts": ["By r²SCAN+rVV10 at 400 °C its H could return within a second, so its rate holds only if that H is carried off."]}}, "other_reactions": [{"equation": "BuSH → SBu* + H*, by S–H scission, on the face's metal atoms"}, {"equation": "BuSH → SH* + C₄H₉*", "notes_on_the_results": {"doubts": ["At 400 °C its product mostly falls back."]}}]}, "Si₃N₄": {"cell": "1.16 nm², 105 atoms before the gas, 1×1 k-points and 510 eV", "whole_molecule": {"held_by": "1 hydrogen bond between its H and the face's N and 1 hydrogen bond between its S and the face's H", "shortest_distances_Å": {"its H to the face's N": 2.03, "its S to the face's H": 2.5}, "bader_charge_of_the_bound_molecule_e": -0.04, "binding_energy_eV": {"r²SCAN+rVV10": -0.77, "rev-vdW-DF2": -0.71, "optB88-vdW": -0.87, "HSE06-D3(BJ)": -0.88, "ωB97M-V": -0.77, "spread": "0.17 eV (22%)"}, "vibrations": "calculated", "desorption": {"log10_prefactor_per_second_at_400_C": 17.1, "log10_rate_constant_per_second": {"r²SCAN+rVV10": [10.9, 12.3, 13.2], "rev-vdW-DF2": [11.5, 12.8, "at once"], "optB88-vdW": [9.9, 11.6, 12.6], "HSE06-D3(BJ)": [9.8, 11.5, 12.5], "ωB97M-V": [10.9, 12.3, 13.2], "spread": [1.7, 1.3, null]}}}, "fastest_reaction_by_r²SCAN+rVV10_at_400_C": {"equation": "NH₂* + BuSH → SBu* + NH₃", "sort": "condensation of its S–H with the face's N–H group", "lengths_at_its_top_Å": {"S–H, parting": 2.42, "H–N, forming": 1.02, "Si–S, forming": 2.84}, "reaction_energy_with_the_by_product_in_the_gas_eV": {"r²SCAN+rVV10": -0.19, "rev-vdW-DF2": -0.22, "optB88-vdW": -0.29, "HSE06-D3(BJ)": -0.34, "ωB97M-V": -0.2, "spread": "0.15 eV (79%)"}, "the_same_with_the_product_settled_to_a_lower_form_which_the_rates_do_not_use_eV": {"r²SCAN+rVV10": -0.32, "rev-vdW-DF2": -0.33, "optB88-vdW": -0.42, "HSE06-D3(BJ)": -0.46, "ωB97M-V": -0.36, "spread": "0.14 eV (44%)"}, "desorption_barrier_of_the_by_product_eV": {"r²SCAN+rVV10": 0.54, "rev-vdW-DF2": 0.51, "optB88-vdW": 0.57, "HSE06-D3(BJ)": 0.56, "ωB97M-V": 0.55, "spread": "0.06 eV (11%)"}, "vibrations": "calculated", "log10_prefactor_per_second_at_400_C": 11.5}, "other_reactions": [{"equation": "BuSH → SBu* + H*, by S–H scission, opening one of the face's Si–N bonds", "notes_on_the_results": {"doubts": ["At 400 °C its product mostly falls back."]}}]}}, "inhibitor_layers": {"TiN(100)": {"form": "a layer of C₄H₉S from BuSH, held by S–Ti bonds (BuSH → C₄H₉S* + ½ H₂)", "doubts": ["Some of these results are doubtful; see the notes after them."], "molecules_in_the_cell": 10, "molecules_per_nm2": 5.6, "height_Å": 7.6, "bonds_to_the_face": {"S–Ti": {"for_each_molecule": 1.8, "mean_Å": 2.59}}, "share_of_the_face_hidden_from_above": 1.0, "widest_opening_from_above_Å": 0.1, "widest_opening_with_one_missing_Å": 0.3, "energy_of_adding_the_first_eV": {"r²SCAN+rVV10": -1.57, "rev-vdW-DF2": -1.33, "optB88-vdW": -1.49, "spread": "0.24 eV (15%)"}, "loss_by_heat": {"equation": "C₄H₉S* → C₄H₉* + S*", "doubts": ["Like thiolates on this face pass their alkyl to a neighbour's S, over far lower tops. No such path was calculated here, so the layer may go sooner than this.", "Some of these results are doubtful; see the notes after them."], "reaction_energy_eV": {"r²SCAN+rVV10": 2.25, "rev-vdW-DF2": 2.47, "optB88-vdW": 2.38, "spread": "0.22 eV (10%)"}, "vibrations": "calculated and estimated", "notes_on_the_results": {"doubts": ["By r²SCAN+rVV10 at 400 °C its product mostly falls back, so its rate of crossing is an upper limit on its decomposing by this path.", "A stretch of its way has no located saddle, and a higher one may lie there.", "In C₄H₉S* → C₄H₉* + S* nothing was followed to the gas. Its products lie where the path ended, which may be far above their lowest places. So the molecule may decompose nearly as fast as it crosses that top.", "The layer is crowded, in that its weakest molecule gains up to 0.6 eV less than a lone one in r²SCAN+rVV10. Any one molecule's loss can relieve that, so a fast loss may only thin the layer."]}}, "notes_on_the_results": {"doubts": ["The program warned of the cell with 8 molecules (density in vacuum).", "The program warned of the cell with 10 molecules (density in vacuum).", "The program warned of the cell with 11 molecules (density in vacuum)."]}}, "Si₃N₄": {"height_Å": 4.0, "bonds_to_the_face": {"S–Si": {"for_each_molecule": 1.0, "mean_Å": 2.16}}, "share_of_the_face_hidden_from_above": 0.75, "widest_opening_with_one_missing_Å": 5.9, "face's_protons_left_in_the_cell": {"N–H": 9}, "energy_of_adding_the_first_eV": {"r²SCAN+rVV10": -0.42, "rev-vdW-DF2": -0.42, "optB88-vdW": -0.54, "HSE06-D3(BJ)": -0.61, "ωB97M-V": -0.45, "spread": "0.19 eV (45%)"}, "notes_on_the_results": {"doubts": ["By r²SCAN+rVV10 this form wouldn't be taken up in 100 s at 100 Pa and then stay for a second, between 100 and 300 °C, so the layer may not form."]}}}, "precursor_on_a_full_layer": {"TiN(100)": {"cell": "1.78 nm², with 300 atoms in the slab and its layer, 2×2 k-points and a cutoff of 510 eV", "whole_molecule": {"held_by": "no bond or hydrogen bond, going by distances", "shortest_distances_Å": {"its Cl to an inhibitor's H": 2.88}, "height_of_its_Si_above_the_undisturbed_layer's_highest_heavy_atom_Å": 3.6, "bader_charge_of_the_bound_molecule_e": 0.0, "binding_energy_eV": {"r²SCAN+rVV10": -0.37, "rev-vdW-DF2": -0.33, "optB88-vdW": -0.54, "spread": "0.21 eV (57%)"}, "vibrations": "estimated", "desorption": {"log10_rate_constant_per_second": {"r²SCAN+rVV10": ["at once", "at once", "at once"], "rev-vdW-DF2": ["at once", "at once", "at once"], "optB88-vdW": [13.0, "at once", "at once"]}}}, "notes_on_the_results": {"doubts": ["The search met a form of the layer that lies 0.61 eV below the one that it was given, and its energies count from that."]}}, "Si₃N₄": "It wasn't calculated, since this layer isn't shown to stay at any of these temperatures, by any of the methods."}, "precursor_on_a_layer_with_one_molecule_missing": {"TiN(100)": {"cell": "1.78 nm², with 286 atoms in the slab and its layer, 2×2 k-points and a cutoff of 510 eV", "whole_molecule": {"held_by": "no bond or hydrogen bond, going by distances", "shortest_distances_Å": {"its Cl to an inhibitor's H": 2.87}, "height_of_its_Si_above_the_undisturbed_layer's_highest_heavy_atom_Å": 3.1, "bader_charge_of_the_bound_molecule_e": 0.01, "binding_energy_eV": {"r²SCAN+rVV10": -0.43, "rev-vdW-DF2": -0.41, "optB88-vdW": -0.62, "spread": "0.21 eV (49%)"}, "vibrations": "estimated", "desorption": {"log10_rate_constant_per_second": {"r²SCAN+rVV10": ["at once", "at once", "at once"], "rev-vdW-DF2": ["at once", "at once", "at once"], "optB88-vdW": [12.2, "at once", "at once"]}}}, "other_reactions": [{"equation": "[C₄H₉S]* + Si₂Cl₆ → Cl* + [C₄H₉S]Si(SiCl₃)Cl₂, where the inhibitor's group is in square brackets", "doubts": ["Some of these results are doubtful; see the notes after them."], "r²SCAN+rVV10": {"reaction_energy_with_the_by_product_in_the_gas_eV": 0.14}, "notes_on_the_results": {"doubts": ["The surface without what leaves was built afresh from the undisturbed layer, which gave a lower form than the search's own. No path to that form was searched.", "In that form its ligand is on a like atom near the one that its path reached.", "The search met a form of the layer that lies 0.19 eV below the one that it was given, and its energies count from that.", "Other bonds changed too, or an inhibitor was pushed up, and the energies include that."]}}], "notes_on_the_results": {"doubts": ["The search met a form of the layer that lies 0.19 eV below the one that it was given, and its energies count from that."]}}, "Si₃N₄": "It wasn't calculated, since this layer isn't shown to stay at any of these temperatures, by any of the methods."}, "comparison": {"about": "These are calculated steps on ideal slabs, and no forecast of whether or where a film grows, even where the methods agree. A rule that we built on such steps called 22 of 50 published cases of selective deposition rightly (44%), where always saying “no selectivity” gets 25. What follows comes from the same states as the rates above. The precursor's uptake is how often an empty site gains it for at least a second. Where the bound molecule stays that long, every collision is assumed to count, less any that a calculated saddle before that state turns back. Otherwise it's the collisions times the chance of its likeliest reaction that leaves its central atom there. It has a range where a product can fall back or carry that atom off, or where the whole molecule, if it ignored its neighbours, would fill most sites but leaves within a second, as the further step that uses that state up takes a second or no time. Where r²SCAN+rVV10 has a by-product leave within that second, its calculated exit is the further step, and gives no range. By our own criterion the inhibitor stays where a lone molecule takes the layer's form within 100 s at 100 Pa, and then can't return to the gas within a second. A form that loses an H to a metal, or an acidic one to a bare metallic nitride's N or a metal's adsorbed O (whose hop to the metal is assumed), stays instead unless it's over 0.2 eV uphill in free energy, with that H adsorbed or gone as H₂ at 0.1 Pa, and always where we lack the H's energy. The layer is then taken to be complete, unless heat removes one of its molecules, or takes one over the top of a scission on a metal (other than a β hydrogen's), within a second, which may only thin it, and the precursor then has no rate. Nor has it where a form that wouldn't last crosses such a top, or loses one of two fragments other than H, sooner than it returns to the gas. Otherwise, where no form stays the surface is taken to be clean, though a few molecules may still break there, and where only another form does, whose layer wasn't calculated, the precursor has no rate. A layer is full by our own cut-off on what a further molecule gains, and a missing molecule's site is as it was before the inhibitor came. Further bonds, cross-links and reactions of a molecule's leftover ligands are left out, and only a few sorts of loss were searched. A form that has given off a by-product is assumed not to return, though on a hydroxylated oxide it might, by taking a neighbouring OH's proton.", "the_inhibitor's_fate": {"TiN(100)": {"note": "These leave out a possible way of decomposing, which wasn't searched.", "r²SCAN+rVV10": ["stays", "stays", "stays unless it decomposes"], "rev-vdW-DF2": ["stays", "stays", "stays unless it decomposes"], "optB88-vdW": ["stays", "stays", "stays unless it decomposes"]}, "Si₃N₄": {"r²SCAN+rVV10": ["reacts too slowly to stay", "reacts too slowly to stay", "reacts too slowly to stay"], "rev-vdW-DF2": ["reacts too slowly to stay", "reacts too slowly to stay", "reacts too slowly to stay"], "optB88-vdW": ["reacts too slowly to stay", "reacts too slowly to stay", "reacts too slowly to stay"], "HSE06-D3(BJ)": ["reacts too slowly to stay", "reacts too slowly to stay", "reacts too slowly to stay"], "ωB97M-V": ["reacts too slowly to stay", "reacts too slowly to stay", "reacts too slowly to stay"]}}, "log10_of_the_precursor's_uptake_on_TiN(100)_over_that_on_Si₃N₄": {"without the inhibitor": {"r²SCAN+rVV10": [1.7, 2.7, 3.4], "rev-vdW-DF2": [2.5, 3.4, 3.1], "optB88-vdW": [0.9, 2.1, 2.7], "spread": [1.6, 1.3, 0.7]}}, "at_400_C": {"the inhibitor": "By r²SCAN+rVV10, on TiN(100) the inhibitor stays, and on Si₃N₄ it reacts too slowly to stay. On TiN(100) the layer's form lasts only if the H that it loses is carried off. On TiN(100) the layer may decompose far sooner than calculated, by a scission that wasn't searched. On TiN(100) no rate is given for the layer's loss by NH₃. On Si₃N₄ the inhibitor would react in about 10^3.8 s, so a longer dose or a slightly lower barrier would leave some of it.", "without the inhibitor": "By r²SCAN+rVV10, on TiN(100) the precursor binds by 3.1 eV and stays, and is assumed to be taken up at every collision, which is an upper limit, as any barrier on its way in is left out. On TiN(100) its bound state already has a bond far longer than in the gas, and so is partly reacted. On Si₃N₄ the precursor is taken up by reacting (N–H* + Si₂Cl₆ → N–Si(SiCl₃)Cl₂* + HCl), at about 10^1 s⁻¹. On Si₃N₄ part of that reaction's way has no calculated top, so the rate may be too high. Its calculated uptake is at least tenfold faster on TiN(100) by all 3 methods. It's over 1 s⁻¹ on both by all 3 methods."}}, "run_times": {"about": "Measured hours of all the calculations that this pair draws on, most of which other records share. A card is a GPU.", "programs": ["dft", "dft", "PET-MAD-S 1.6.0", "simple-dftd3 1.7"], "r²SCAN+rVV10": {"core_hours": 1687.12}, "rev-vdW-DF2": {"core_hours": 151.82}, "optB88-vdW": {"core_hours": 203.88}, "HSE06-D3(BJ)": {"core_hours": 0.27, "card_hours": 0.11}, "ωB97M-V": {"core_hours": 0.8, "card_hours": 0.2}, "searches, and other runs": {"core_hours": 975.48, "card_hours": 0.25}}}